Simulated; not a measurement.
{"series": "Ions by the loss of Me from InMeₙ(NH3), in the gas", "what_changes": "the number of Me ligands, n", "about": "These values are gathered from the members' own records, and the series may have further members that aren't given here. A pair of members is compared in the methods that have both. The methods disagree on it if two put it in opposite orders, each by more than any stated margin, and it's otherwise too close to tell if one is within that margin. Signs are counted likewise. A percentage is null where the mean size is within the margin. Agreement between methods doesn't show that they're right.", "quantities": [{"quantity": "the threshold at 0 K of dissociative attachment, with the electron on what is lost, in eV"}, {"quantity": "the threshold at 0 K of dissociative ionisation, in eV", "methods_and_checks": ["A threshold is the least energy that an electron has to bring for the parts at rest, with no barrier or resonance calculated, and a negative one means that the step gives out energy. Single points in PySCF, in a triple-zeta basis with diffuse functions (quadruple zeta for CCSD(T)), on ωB97X-D3(BJ) structures, with a shared spin–orbit shift and, unless the value is vertical, zero-point energy. A member may never have been made. Each ion has the lowest form that any start reached. Other isomers weren't searched for, and may lie lower. The check that follows covers only the members that are marked as within it. On 16 measured thresholds of dissociative ionisation (of halomethanes, three hydrides and three carbonyls), ωB97M-V is off by a mean of 0.25 eV (2.1%), which passes the limit of 3% that was set beforehand, as do its trends."], "members": [{"member": "e⁻ + InMe(NH3) → In(NH3)⁺ + CH3 + 2 e⁻", "ωB97M-V": 7.21, "PBE0-D3(BJ)": 7.14, "r²SCAN-D4": 7.09, "B2GP-PLYP-D3(BJ)": 7.09, "CCSD(T)": 7.19}, {"member": "e⁻ + InMe2(NH3) → InMe(NH3)⁺ + CH3 + 2 e⁻", "ωB97M-V": 7.88, "PBE0-D3(BJ)": 7.74, "r²SCAN-D4": 7.65, "B2GP-PLYP-D3(BJ)": 7.71, "CCSD(T)": 7.87}, {"member": "e⁻ + InMe3(NH3) → InMe2(NH3)⁺ + CH3 + 2 e⁻", "ωB97M-V": 7.89, "PBE0-D3(BJ)": 7.74, "r²SCAN-D4": 7.64, "B2GP-PLYP-D3(BJ)": 7.77, "CCSD(T)": 7.91}], "agreement": {"margin": 0.05, "all methods": {"on_each_member's_sign": {"agree": 3, "disagree": 0}, "on_each_pair's_order": {"agree": 2, "disagree": 0, "too_close_to_tell": 1}}, "PBE0-D3(BJ) against ωB97M-V": {"on_each_member's_sign": {"agree": 3, "disagree": 0}, "on_each_pair's_order": {"agree": 2, "disagree": 0, "too_close_to_tell": 1}, "mean_difference": -0.12, "mean_absolute_difference_as_percent_of_the_mean_size": 1.6, "mean_absolute_difference_in_changes_between_members_as_percent_of_their_mean_size": 11.8}, "r²SCAN-D4 against ωB97M-V": {"on_each_member's_sign": {"agree": 3, "disagree": 0}, "on_each_pair's_order": {"agree": 2, "disagree": 0, "too_close_to_tell": 1}, "mean_difference": -0.2, "mean_absolute_difference_as_percent_of_the_mean_size": 2.6, "mean_absolute_difference_in_changes_between_members_as_percent_of_their_mean_size": 19.1}, "B2GP-PLYP-D3(BJ) against ωB97M-V": {"on_each_member's_sign": {"agree": 3, "disagree": 0}, "on_each_pair's_order": {"agree": 2, "disagree": 0, "too_close_to_tell": 1}, "mean_difference": -0.137, "mean_absolute_difference_as_percent_of_the_mean_size": 1.8, "mean_absolute_difference_in_changes_between_members_as_percent_of_their_mean_size": 7.4}, "CCSD(T) against ωB97M-V": {"on_each_member's_sign": {"agree": 3, "disagree": 0}, "on_each_pair's_order": {"agree": 2, "disagree": 0, "too_close_to_tell": 1}, "mean_difference": -0.00333, "mean_absolute_difference_as_percent_of_the_mean_size": 0.2, "mean_absolute_difference_in_changes_between_members_as_percent_of_their_mean_size": 5.9}}}, {"quantity": "the threshold at 0 K of dissociative attachment, with the electron on what remains, in eV"}]}